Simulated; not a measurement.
{"formula": "Tl4O3", "space_group": "P2_1/m", "property": "Seebeck coefficient against doping and temperature", "of": {"carriers": "electrons"}, "method": {"name": "Boltzmann equation at a constant relaxation time, on HSE06's bands with spin–orbit coupling, as our own script fitted them to its levels and r²SCAN's", "program": "The DFT code and BoltzTraP2 26.3.1", "known_error": "In our tests on 16 doped crystals with gaps under 1 eV in r²SCAN, it missed 66 measured coefficients by 20 μV/K in the median, and nine in ten by under 70. Our checks add no k-points between the lines that a note describes, so a value can occasionally be off by several times what they show, above all where many bands cross near an edge, as in a supercell."}, "notes": ["Each mass is that of one parabolic band with as many electrons and the same conductivity or Seebeck coefficient.", "The values without an axis are for grains of all orientations side by side. In so low a symmetry the axes are the conductivity's principal ones, which are found anew at each doping and temperature.", "While one sign of carrier conducts, the coefficient depends on how the relaxation time changes with energy, and not on its length. The second set of values has scattering in proportion to the density of states, which in doped crystals missed measurements by more, nearly always falling short, and sometimes had the wrong sign.", "Doping only moves the Fermi level in the static crystal's bands, which is crude at 10²¹ per cm³. Phonon drag and polarons are left out, and whether the crystal can be so doped or so heated isn't calculated."], "caution": "Some of these results are doubtful; see the notes after them.", "values": {"net_doping_per_cm3": [1e+18, 1e+19, 1e+20, 1e+21], "seebeck_coefficient_microvolt_per_K": {"300 K": [-380, -192, -63, null], "600 K": [-479, -285, -126, null], "900 K": [-545, -350, -177, null]}, "seebeck_coefficient_with_scattering_by_density_of_states_microvolt_per_K": {"300 K": [-332, -149, -23, null], "600 K": [-417, -223, -58, null], "900 K": [-469, -274, -97, null]}, "seebeck_coefficient_by_axis_microvolt_per_K": {"best conducting": {"300 K": [-379, -191, -59, null], "600 K": [-473, -278, -116, null], "900 K": [-532, -338, -161, null]}, "second": {"300 K": [-381, -193, -63, null], "600 K": [-478, -284, -125, null], "900 K": [-543, -349, -174, null]}, "third": {"300 K": [-383, -195, -70, null], "600 K": [-490, -296, -143, null], "900 K": [-566, -373, -201, null]}}, "conductivity_over_relaxation_time_1e18_per_ohm_m_s": {"300 K": [0.11, 1.1, 9.5, null], "600 K": [0.1, 0.99, 9.0, null], "900 K": [0.092, 0.91, 8.4, null]}, "conductivity_over_relaxation_time_by_axis_1e18_per_ohm_m_s": {"best conducting": {"300 K": [0.15, 1.5, 13, null], "600 K": [0.13, 1.3, 12, null], "900 K": [0.12, 1.2, 10, null]}, "second": {"300 K": [0.097, 0.96, 8.5, null], "600 K": [0.09, 0.89, 8.1, null], "900 K": [0.083, 0.81, 7.5, null]}, "third": {"300 K": [0.078, 0.77, 7.3, null], "600 K": [0.075, 0.75, 7.3, null], "900 K": [0.075, 0.74, 7.4, null]}}, "undoped_seebeck_coefficient_microvolt_per_K": {"600 K": -543, "900 K": -414}, "undoped_seebeck_coefficient_with_scattering_by_density_of_states_microvolt_per_K": {"600 K": -947, "900 K": -658}, "undoped_seebeck_coefficient_by_axis_microvolt_per_K": {"best conducting": {"600 K": -637, "900 K": -456}, "second": {"600 K": -540, "900 K": -435}, "third": {"600 K": -399, "900 K": -334}}, "undoped_conductivity_over_relaxation_time_1e18_per_ohm_m_s": {"600 K": 6.2e-05, "900 K": 0.0058}, "undoped_conductivity_over_relaxation_time_by_axis_1e18_per_ohm_m_s": {"best conducting": {"600 K": 7.9e-05, "900 K": 0.0072}, "second": {"600 K": 5.7e-05, "900 K": 0.0052}, "third": {"600 K": 5.1e-05, "900 K": 0.0051}}, "undoped_carriers_of_each_sign_per_cm3": {"600 K": 470000000000000.0, "900 K": 4.9e+16}, "fermi_level_above_the_conduction_band_bottom_eV": {"300 K": [-0.05, 0.02, 0.17, null], "600 K": [-0.16, -0.03, 0.15, null], "900 K": [-0.29, -0.11, 0.11, null]}, "conductivity_mass_in_electron_masses": {"300 K": [0.26, 0.27, 0.3, null], "600 K": [0.28, 0.29, 0.31, null], "900 K": [0.31, 0.31, 0.34, null]}, "seebeck_mass_in_electron_masses": {"300 K": [0.41, 0.42, 0.46, null], "600 K": [0.45, 0.45, 0.52, null], "900 K": [0.5, 0.51, 0.56, null]}, "highest_power_factor_over_relaxation_time_1e10_W_per_m_K2_s": {"300 K": 4.7, "600 K": 16, "900 K": 31}, "doping_at_that_power_factor_per_cm3": {"300 K": 3e+20, "600 K": 3e+20, "900 K": 3e+20}, "seebeck_coefficient_at_that_power_factor_microvolt_per_K": {"300 K": -46, "600 K": -83, "900 K": -112}, "with_a_coefficient_of_at_least_100_microvolt_per_K": {"highest_power_factor_over_relaxation_time_1e10_W_per_m_K2_s": {"300 K": 4.3, "600 K": 15}, "doping_at_that_power_factor_per_cm3": {"300 K": 2e+19, "600 K": 2e+20}, "seebeck_coefficient_at_that_power_factor_microvolt_per_K": {"300 K": -131, "600 K": -101}}, "gap_of_these_bands_eV": 1.19}, "structure": {"cell": {"a": 7.572, "b": 3.473, "c": 10.874, "beta": 109.25}, "sites": [["Tl", "2e", 0.075, 0.25, 0.3912], ["Tl", "2e", 0.2763, 0.25, 0.8671], ["Tl", "2e", 0.5663, 0.25, 0.3668], ["Tl", "2e", 0.8044, 0.25, 0.8552], ["O", "2e", 0.1354, 0.25, 0.6111], ["O", "2e", 0.7213, 0.25, 0.5984], ["O", "2e", 0.9767, 0.25, 0.174]], "relaxed_in": "r²SCAN+rVV10", "starting_structure": "a calculated one from the Materials Project"}, "ground_state": {"method": "r²SCAN+rVV10", "program": "dft", "energy_above_hull_meV_per_atom": 0, "magnetic_order": "none"}, "notes_on_the_results": {"notes": ["The bands are r²SCAN's, corrected by a fit to HSE06's own levels at 38 k-points. Near the edges the fit misses a point that is left out of it by about 3 meV, on average.", "The bands have a gap of 1.19 eV, against a gap of 0.89 eV in r²SCAN with spin–orbit coupling.", "Within 0.3 eV of their bottom, the conduction bands have minima at a point near k = (0.13, 0, −0.33) (2 valleys) and at the zone-boundary point k = (0, 0.5, 0) (one valley, shared by 2 bands, 0.23 eV higher). Here k is in the reciprocal axes of the conventional cell. Valleys with a barrier of under 15 meV between them count as one. Where two bands cross, the interpolation can make the crossing look like a valley.", "The sums count the calculated bands' states within 1.2 eV of the band edges, with BoltzTraP2's limit on the Fermi function's argument (fd._FD_XMAX) set to 60. For the second set, our script finds the mean squared velocity at each energy in bins of 0.005 meV, on up to eight randomly shifted k-meshes.", "BoltzTraP2 interpolated the bands from 1,024 k-points that symmetry leaves distinct, and misses further points near the edges by about 2 meV. The crystal's lattice planes lie up to 10.3 Å apart, so each k-point near a band edge was put on a line of 12 across the zone, at right angles to those planes. As a check, the sums were repeated with lines of half as many, and with a Fourier series that is smoother from one line to the next, each time with other random shifts. That changes the given tables of Seebeck coefficients and conductivities by 2% or less, with a coefficient's size taken as at least 86 μV/K and at most 500.", "The undoped values hang on the gap, and the coefficient above all on the assumption that electrons and holes have the same relaxation time. At 600 and 900 K they hold only for a perfect crystal, since a real one's defects can outnumber so few carriers. At 300 K so few carriers cross the gap that they aren't given.", "A null Seebeck coefficient at one doping is where the Fermi level would lie over 0.5 eV beyond the gap, which wasn't calculated.", "The highest power factor is sought among the dopings of 10¹⁷ to 10²¹ per cm³ that give the coefficient the carriers' own sign, and leave the Fermi level within 0.5 eV of the gap. At 300 and 600 K its coefficient is under 100 μV/K in size, so the carriers' own conduction of heat would leave a poor thermoelectric.", "The remaining notes are on the crystal's structure and ground state.", "At its size, the gap in r²SCAN+rVV10 is typically 20 to 40% too narrow, by our tests, and can be under half the real one."]}, "run_times": {"this_property": ["r²SCAN single point, 2 runs (14 atoms): 7 s (36 k-points) and 27 s (144 k-points) on 4 vCPUs (Intel Xeon).", "r²SCAN single point with band energies, 2 runs (14 atoms, 36 k-points): 7 s (bands at 58 k-points) and 10 s (bands at 85 k-points) on 16 vCPUs (AMD EPYC).", "r²SCAN single point with band energies (14 atoms, 36 k-points, bands at 49 k-points): 15 s on 4 vCPUs (AMD EPYC).", "r²SCAN+SOC single point with band energies, 8 runs (14 atoms, 36 k-points): from 13 s (bands at 8 k-points) to 33 s (bands at 98 k-points) on 16 vCPUs (AMD EPYC), summing to 3.2 min.", "Gaussian-process model of a hybrid's correction to the bands, 3 runs: 1 to 2 s each on 4 vCPUs (Intel Xeon), summing to 4 s.", "HSE06+SOC single point with band energies, 2 runs (14 atoms, 18 k-points, light settings): 80 s (bands at 12 k-points) and 2.0 min (bands at 18 k-points) on 16 vCPUs (AMD EPYC).", "r²SCAN+SOC single point with band energies, 6 runs (14 atoms, 36 k-points, bands at 96 k-points): 35 to 83 s each on 16 vCPUs (Intel Xeon), summing to 5.9 min.", "BoltzTraP2, band interpolation and Boltzmann transport, 3 runs (14 atoms, 7 bands): from 10 s to 13 s (both of those: 1,024 irreducible k-points) on 4 vCPUs (AMD EPYC), summing to 34 s.", "BoltzTraP2, band interpolation and search for valleys (14 atoms, 7 bands, 454 irreducible k-points): 4 s on 4 vCPUs (AMD EPYC).", "Together these used 3.5 vCPU-hours."]}}